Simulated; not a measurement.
{"formula": "TaWS4", "space_group": "Pm", "property": "relaxed structure and formation energy", "method": {"name": "r²SCAN+rVV10", "program": "our DFT code", "known_error": "On layered crystals in our tests, it missed measured formation enthalpies by 0.08 eV per atom and volumes by 1.9% on average. Its competing phases and elements may have used one too. Put on one zero, their energies agreed within 0.13 meV per atom in nine of ten, but about one magnetic run in fifty ended in another state."}, "notes": ["A learned potential took the relaxation's first steps, and DFT finished it. No distortion of lower symmetry was looked for, except any that an order of spins or orbitals brings, so the crystal may be unstable against one.", "The values with spin–orbit coupling rest on a further run, with no atom moved. All the others leave it out. In our tests on six compounds, our DFT code and VASP differed by 0.01 eV per atom on average in the coupling's effect on the formation energy.", "The hull is built from a list of measured and predicted phases of these elements, in the same method. Most of those were relaxed by a learned potential and then loosely by DFT, which in a few left the potential's cell as it was.", "In our tests the cohesive energies of 22 transition metals missed by 0.4 eV per atom on average, and a compound carries its elements' errors in proportion.", "The states at the Fermi level are averaged over about 0.1 eV.", "A label such as S1 counts that element's sites, in the structure's order.", "The formation energy is relative to bcc Ta, bcc W and orthorhombic S₈."], "values": {"formation_energy_eV_per_atom": -1.052, "energy_above_hull_meV_per_atom": 11, "cohesive_energy_eV_per_atom": 5.89, "band_gap_eV": 0.0, "states_at_fermi_level_per_eV_per_atom": 0.33, "unenhanced_sommerfeld_coefficient_mJ_per_K2_per_mol_of_atoms": 0.78, "density_g_per_cm3": 7.31, "volume_Å3_per_atom": 18.68, "magnetic_order": "none", "formation_energy_with_spin_orbit_eV_per_atom": -1.041, "band_gap_with_spin_orbit_eV": 0.0, "states_at_fermi_level_with_spin_orbit_per_eV_per_atom": 0.34, "dimensions_of_bonding": 2, "is_polar": true, "nearest_neighbours_Å": {"W–S": 2.41, "Ta–S": 2.44}, "neighbours": {"Ta": "6 S (4 at 2.44, 1 at 2.46 and 1 at 2.47 Å), 4 W (2 at 3.22 and 2 at 3.30 Å) and 2 Ta at 3.25 Å [TaS₆ trigonal prism]", "W": "6 S (1 at 2.41 and 5 at 2.42 Å), 4 Ta (2 at 3.22 and 2 at 3.30 Å) and 2 W at 3.25 Å [WS₆ trigonal prism]", "S1": "2 W at 2.42 Å and 1 Ta at 2.47 Å", "S2": "2 W at 2.42 Å and 1 Ta at 2.46 Å", "S3": "1 W at 2.42 Å and 2 Ta at 2.44 Å", "S4": "1 W at 2.41 Å and 2 Ta at 2.44 Å"}, "lowest_mixture_of_other_formulas": [{"formula": "TaS2", "space_group": "P6_3/mmc", "share_of_atoms": 0.5, "formation_energy_eV_per_atom": -1.209, "structure_is_from": "the Materials Project"}, {"formula": "WS2", "space_group": "P6_3/mmc", "share_of_atoms": 0.5, "formation_energy_eV_per_atom": -0.916, "structure_is_from": "the Materials Project"}], "energy_above_that_mixture_meV_per_atom": 11}, "structure": {"cell": {"a": 5.65, "b": 3.254, "c": 6.38, "beta": 107.21}, "sites": [["Ta", "1a", 0, 0, 0], ["W", "1b", 0.4918, 0.5, -0.0003], ["S", "1a", 0.574, 0, 0.7488], ["S", "1a", 0.7414, 0, 0.2505], ["S", "1b", 0.0798, 0.5, 0.7433], ["S", "1b", 0.2512, 0.5, 0.2557]], "relaxed_in": "r²SCAN+rVV10", "before_relaxation": {"source": "a calculated one, made by putting other elements into a structure from the Materials Project or the Crystallography Open Database and relaxing it with the learned potential PET-OMat", "space_group": "Pm", "cell": {"a": 5.674, "b": 3.269, "c": 7.05, "beta": 105.53}, "sites": [["Ta", "1a", 0, 0, 0], ["W", "1b", 0.4962, 0.5, 0], ["S", "1a", 0.5863, 0, 0.773], ["S", "1a", 0.7372, 0, 0.2271], ["S", "1b", 0.0924, 0.5, 0.7691], ["S", "1b", 0.2457, 0.5, 0.2309]]}}, "notes_on_the_results": {"notes": ["Through its 6 S, Ta shares edges with 2 Ta and 4 W. Through its 6 S, W shares edges with 4 Ta and 2 W.", "The strongest bonds, judged by their lengths, form layers, and the shortest contact between those is S–S at 3.52 Å.", "Another structure of this formula, one from OQMD in space group Cmm2, lies 6 meV per atom above the crystal.", "No lower state came from starting with parallel or opposed spins."]}, "run_times": {"relaxation_and_ground_state": ["Our DFT code, r²SCAN+rVV10 single point, 6 runs (6 atoms): from 8 s (72 k-points, spin-polarised) to 22 s (280 k-points, spin-polarised, light settings) on 4 vCPUs (AMD EPYC), summing to 94 s.", "Our DFT code, r²SCAN+rVV10 single point, 4 runs (12 atoms, 144 k-points, spin-polarised, light settings): 10 to 15 s each on 16 vCPUs (AMD EPYC), summing to 51 s.", "Our DFT code, r²SCAN+rVV10 relaxation, 2 runs (6 atoms): 27 s (320 k-points, spin-polarised, 8 steps) and 36 s (336 k-points, 7 steps) on 16 vCPUs (AMD EPYC).", "Our DFT code, r²SCAN+rVV10 relaxation, 2 runs (6 atoms): 38 s (320 k-points, spin-polarised, 8 steps) and 1.8 min (756 k-points, 6 steps) on 4 vCPUs.", "Our DFT code, r²SCAN+rVV10 single point with band energies (6 atoms, 384 k-points, bands at 525 k-points): 23 s on 4 vCPUs (AMD EPYC).", "Our DFT code, r²SCAN+rVV10 single point with density of states (6 atoms, 180 k-points, 1,440-point k-mesh for the density of states): 10 s on 4 vCPUs (Intel Xeon 6975P-C).", "Our DFT code, r²SCAN+rVV10+SOC single point with density of states (6 atoms, 180 k-points, 1,440-point k-mesh for the density of states): 20 s on 16 vCPUs (AMD EPYC).", "Together these used 54 vCPU-minutes."]}}